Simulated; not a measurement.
{"step": "SiI2N(C(CH3)(NCH3))(CH3)* → Me-amd* + SiI2*", "abbreviations": {"Me-amd": "N,N'-dimethylacetamidinate, C4H9N2"}, "face": "CoSi(100)", "about": "Part of a network of reactions for the thermal atomic layer deposition of CoSi on itself. The slab was cut from the crystal at rev-vdW-DF2's lattice (a = 4.419 Å), and is 7.5 Å thick, with its lowest 50% of atoms held and Co and Si outermost. In rev-vdW-DF2 it had the lowest surface energy, by only 1 to 3%, of 29 endings of 6 low-index faces that aren't polar, each in its smallest cell, at chemical potentials midway between those of the film's equilibria with its two neighbouring solids. In rev-vdW-DF2's tests of this slab with Cl, CO and an adatom, a finer k-mesh than the energies' moved an energy of adsorption by up to 0.008 eV (0.5%), a wider cell (where the site was the same) by 0.005 eV (0.3%), and more held layers by 0.01 eV (0.7%), where the percentages are of those energies' mean size. The clean slab has no moment in rev-vdW-DF2, but r²SCAN+rVV10 has a magnetic state that is 20 meV an atom lower, which isn't used.", "method": "Plane-wave PAW DFT in our DFT code. rev-vdW-DF2 made the structures and vibrations, from starts that learned potentials proposed, and r²SCAN+rVV10, optB88-vdW and RPBE are single points on those structures. optB88-vdW is close kin to rev-vdW-DF2, so their agreement shows little, and RPBE has no dispersion, so it binds large fragments too weakly. A star marks what is adsorbed. Each fragment is alone in its cell on a clean face, where a film that grows is crowded and rough. Energies are electronic, with no zero-point energy unless they say so. The slab is Co48Si48, with its lowest 48 atoms held, in a cell of 1.17 nm² by 25 Å, with a dipole correction. Its k-mesh is 2×2 shifted for structures and 3×3 for energies, which are extrapolated from a Gaussian smearing of 0.2 eV. Each energy had a search for lower electronic states. rev-vdW-DF2's also tested for a magnet, and the other methods have spin only where it found one. Wavenumbers are with the slab held still, so by the reduced mass the stretch of a bond to one of its atoms is too low, by up to about half where that atom is much the lighter. Reactants and products are each at their lowest found, and apart, from runs that aren't among those timed here. Atoms count as bonded within 1.22 times the sum of their covalent radii plus 0.1 Å, and hollows of different stacking aren't told apart.", "search": "The learned potential PET-MAD began 18 scans and 40 guesses with the bonds half made, and refined the lowest, which it also tried at 24 other places. Another learned potential climbed from 32 copies of the lowest tops. DFT tried 1 of the lowest paths, and a lower one may exist. Moves between sites and conformers are taken to be faster than the step. One calculator jumped between all these structures, which is the likely cause of any warning on its trajectory's energy.", "known_errors": ["Against 15 barriers of small molecules on Ru, Rh, Ir and NiAl, derived from measurements (three are those of functionals that match molecular beams, one of them RPBE), the mean absolute error was 0.41 eV (46% of the mean size) in rev-vdW-DF2, 0.50 (55%) in r²SCAN+rVV10, 0.35 (39%) in optB88-vdW and 0.16 (18%) in RPBE. On average rev-vdW-DF2 put the 7 from the gas 0.56 eV (77%) too low, the 5 splittings on the surface 0.29 eV (31%) too low and the 3 recombinations 0.28 eV (22%) too high. In rev-vdW-DF2, 29 differences between them of over 0.2 eV (0.87 on average) were 58% off, and 86% had the right sign. So rev-vdW-DF2 missed our pass mark (0.2 eV and 25%, with differences under 50% off and 85% right in sign). RPBE met it. Trends between faces are barely tested. No measured case had a halogen, a precursor or a large ligand, or was on Mo or a silicide.", "A random 162 steps were searched again on PET-MAD alone, about three times as hard and from another seed. In rev-vdW-DF2 its top was over 0.1 eV lower (about 14% of a typical barrier) in 24, and that much higher in 11. Only 10 of the lower ones were converged saddles that lead to the products, and those were at most 0.5 eV lower.", "As a test of the program alone, VASP made r²SCAN+rVV10 single points on the same structures for 1099 steps of smaller fragments without spin. Its barriers differed from our DFT code's by a mean 0.004 eV (0.6% of their mean size), and by at most 0.03."], "outcome": "The top is a saddle that was converged on DFT's forces, with a negative curvature along its mode. DFT relaxations from its two sides gave the structures before and after it. Those could stop at 0.05 eV/Å, so either may be a shelf and no true minimum.", "top_above_the_reactants_eV": {"rev-vdW-DF2": 0.13, "r²SCAN+rVV10": 0.16, "optB88-vdW": 0.12, "RPBE": 0.1, "range": "0.06 eV, 47% of their mean size (0.04 eV without RPBE)"}, "reaction_energy_eV": {"rev-vdW-DF2": -0.86, "r²SCAN+rVV10": -0.84, "optB88-vdW": -0.87, "RPBE": -1.17, "range": "0.33 eV, 35% of their mean size (0.03 eV without RPBE)", "signs": "agree"}, "rates": {"about": "By transition-state theory, at kT/h over the highest in free energy of the top and the two sides, with no tunnelling, diffusion or count of equivalent paths. Where two fragments meet, a constant is per site, and is to be multiplied by both coverages. The adsorbate's atoms vibrate harmonically on a rigid slab, with imaginary modes and those under 50 cm⁻¹ raised to that, which understates the entropy of what is loosely bound.", "°C": [200, 300, 400], "forward": {"rev-vdW-DF2_zero_point_change_to_the_top_eV": -0.04, "rev-vdW-DF2_prefactor_over_the_top_at_300_°C_per_s": "1.1e+13", "log10_rate_constant_per_s": {"rev-vdW-DF2": [12.0, 12.2, 12.3], "r²SCAN+rVV10": [11.7, 12.0, 12.2], "optB88-vdW": [12.1, 12.3, 12.4], "RPBE": [12.3, 12.5, 12.6], "range": [0.6, 0.5, 0.4], "range_without_RPBE": [0.4, 0.3, 0.2]}}, "backward": {"rev-vdW-DF2_zero_point_change_to_the_top_eV": -0.02, "rev-vdW-DF2_prefactor_over_the_top_at_300_°C_per_s": "9.0e+11", "log10_rate_constant_per_s": {"rev-vdW-DF2": [1.6, 3.4, 4.7], "r²SCAN+rVV10": [1.6, 3.4, 4.7], "optB88-vdW": [1.6, 3.4, 4.7], "RPBE": [-1.3, 1.0, 2.6], "range": [2.9, 2.4, 2.1], "range_without_RPBE": [0.0, 0.0, 0.0]}}}, "in_rev-vdW-DF2": {"apart": {"SiI2N(C(CH3)(NCH3))(CH3)*": "N to 1 Co; N to 1 Si; Si to 2 Co and 2 Si; I to 1 Co (×2)", "Me-amd*": "N to 1 Co; N to 1 Si", "SiI2*": "I to 1 Co; Si to 2 Co and 2 Si; I to 1 Co and 1 Si"}, "along_the_path": {"before": {"eV_against_the_top_on_the_structures_mesh": -0.04, "parting_N11–Si16_Å": 2.02, "bonded": "N to 1 Co; N to 1 Si; Si to 2 Co and 2 Si; I to 1 Co (×2)"}, "top": {"eV_against_the_top_on_the_structures_mesh": 0.0, "parting_N11–Si16_Å": 2.37, "bonded": "N to 1 Co; N to 1 Si; Si to 2 Co and 2 Si; I to 1 Co (×2)"}, "after": {"eV_against_the_top_on_the_structures_mesh": -0.61, "parting_N11–Si16_Å": 2.98, "bonded": "N to 1 Co; N to 1 Si; Si to 3 Co and 1 Si; I to 1 Co and 1 Si (×2)"}}, "at_the_top": {"bonds_to_the_slab_Å": {"N5–Co(s)": [1.94], "N11–Si(s)": [1.91], "Si16–Co(s)": [2.19, 2.38], "Si16–Si(s)": [2.55, 2.87], "I17–Co(s)": [2.67], "I18–Co(s)": [2.71]}, "own_bonds_Å": {"C1–N5": 1.47, "N5–C6": 1.31, "C6–C7": 1.5, "C6–N11": 1.4, "N11–C12": 1.49, "N11–Si16": 2.37, "Si16–I17": 2.63, "Si16–I18": 2.73}, "bader_charge_e": -0.51, "bader_charges_e": {"C1": 0.31, "N5": -1.09, "C6": 0.95, "C7": 0.02, "N11": -1.34, "C12": 0.27, "Si16": 0.8, "I17": -0.32, "I18": -0.34}, "work_function_eV": {"clean": 4.79, "with_it": 3.74}, "d_band_centre_of_the_bonded_atoms_when_clean_eV": -1.12, "largest_move_of_a_slab_atom_Å": 0.26, "wavenumbers_cm-1": "71i 31 33 49 55 78 85 95 114 151 155 172 190 216 244 245 262 278 344 362 365 408 540 578 621 792 946 993 1007 1071 1082 1089 1096 1126 1249 1351 1370 1379 1403 1407 1421 1428 1443 1456 1536 2768 2917 2940 2950 2988 3004 3016 3038 3050", "structure_Å": "C1 0.00 0.00 2.81; H2 0.10 0.59 3.74; H3 -0.09 -1.07 3.07; H4 0.91 0.13 2.21; N5 -1.15 0.43 2.01; C6 -2.23 0.79 2.65; C7 -2.36 0.73 4.15; H8 -3.42 0.71 4.44; H9 -1.89 -0.18 4.54; H10 -1.89 1.60 4.63; N11 -3.32 1.30 1.93; C12 -3.86 2.55 2.52; H13 -4.61 2.98 1.83; H14 -4.40 2.36 3.47; H15 -3.05 3.28 2.68; Si16 -5.06 -0.18 1.30; I17 -4.14 -2.24 2.65; I18 -7.11 0.81 2.82; Co(s) -0.96 0.31 0.08; Si(s) -3.04 1.41 0.05; Co(s) -4.63 -0.20 -0.84; Si(s) -6.31 -1.90 -0.10; Co(s) -7.08 0.33 0.15; Co(s) -4.13 -2.74 0.03"}}, "notes": ["Past the top further bonds part, to give Me-amd* + 2 I* + Si*, so the path doesn't end at the equation's products, and any backward rate follows only from detailed balance."], "run_times": ["a search for a fragment's poses with the learned potential PET-MAD (114 atoms): 1,221 s on 16 vCPUs (AMD EPYC).", "a search for a step's saddles with the learned potential PET-MAD (114 atoms): 1,679 s on 16 vCPUs (Intel Xeon).", "rev-vdW-DF2 search for a saddle and its ends in our DFT code, with the learned potential PET-MAD choosing the steps (114 atoms): 496 s on 16 vCPUs (AMD EPYC).", "rev-vdW-DF2 relaxation of a slab in our DFT code (96 atoms): 26 s on 16 vCPUs (AMD EPYC).", "rev-vdW-DF2 single point on a slab in our DFT code, with a search for lower electronic states, 3 runs (96 to 114 atoms): 18 to 639 s each on 16 vCPUs (AMD EPYC).", "r²SCAN+rVV10 single point on a slab in our DFT code, with a search for lower electronic states, 2 runs (96 to 114 atoms): 173 to 546 s each on 16 vCPUs (AMD EPYC).", "optB88-vdW single point on a slab in our DFT code, with a search for lower electronic states, 2 runs (96 to 114 atoms): 42 to 74 s each on 16 vCPUs (AMD EPYC).", "RPBE single point on a slab in our DFT code, with a search for lower electronic states, 2 runs (96 to 114 atoms): 36 to 69 s each on 16 vCPUs (AMD EPYC).", "searches for saddles and their ends with a learned potential, and not DFT (114 atoms): 30 s on one shared H100.", "rev-vdW-DF2 force constants of an adsorbate by finite differences in our DFT code, 3 runs (114 atoms): 596 to 655 s each on 16 vCPUs (AMD EPYC)."]}